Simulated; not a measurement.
{"material": "amorphous SiO₂/largely crystalline HfO₂ with an oxide layer of 50% Ca and 50% La, at 3.6×10¹⁴ cations/cm²", "family": "thinner and thicker dipole layers between amorphous silica and largely crystalline hafnia", "design": {"dopant": "Ca", "codopant": "La", "share": 50, "cations": 4}, "added_cations_1e14_per_cm2": {"Ca": 1.81, "La": 1.81}, "method": "Learned potentials made this structure. NEP89 quenched the two films, and PET-MAD relaxed them, and then, with every mass set to 25 u, melted the middle of the stack at 5000 K, held it at 3200 K for 4.5 ps, cooled it to 1400 K in 9 ps and then to 100 K, and relaxed it. r²SCAN at 500 eV (PAW, Γ point, dipole correction) then relaxed it for up to 12 steps, towards 0.12 eV/Å. Atoms tagged 0 stayed where the potentials put them, and those tagged 2 moved as one body. The undoped stacks' and crystalline oxides' values were calculated beforehand in the DFT code, with the same PAW files. A threshold shift is the vacuum step of a blank, which is the same stack with a layer of HfO₂, less this stack's. The blank's layer has as many cations as this one. What HSE06 adds to the blank is taken from a blank with eight. No cell was tested for whether bonds still join the silica to the hafnia.", "check_against_measurements": "At this dose the method failed its check. With La, Al and Y, mean shifts from the blank were 0.165 V off, where predicting no shift gives 0.166, though the three came out in the measured order. From the stack with no layer, which wasn't the check's zero, they were 0.05 V off. The measured values were interpolated or scaled from other doses, and the other elements and quantities are unchecked at this one. No measured shift was compared for Ca. Measured with La alone, in other stacks: −55 mV for each 10¹⁴/cm² (Suarez-Segovia et al., IEEE Electron Device Letters), and −0.35 V from a cap of unknown dose (Sato et al., VLSI Symposium 2008).", "limits": "There is no silicon channel, gate metal or fixed charge, and the layer was put at the interface by hand. The potentials have no explicit long-range electrostatics. PET-MAD's energies favour large dipoles more than r²SCAN's do, so it probably exaggerates differences between layers. The slab's free faces can set its gap. The melt's height is fixed by an assumed volume for each oxide, which the added thickness mostly repeats.", "note": "This is one small glass. Its step scatters from glass to glass by 0.6 to 1.2 V, depending on the layer, so only the mean of many is a prediction. A state's shares are as the DFT code divides it among the atoms, and another division would give other shares.", "zero_of_the_shifts": "The blank only adds HfO₂ to HfO₂, which should shift nothing, yet its vacuum step lies 0.21 ± 0.05 V from that of the stack with no layer, for an unknown cause. So the zero of these shifts is unsure by about that much, and those from the blank were mostly more negative than the measured ones.", "threshold_shift_of_all_cells_V": {"mean": -0.35, "standard_error": 0.078, "cells": 127, "mean_from_the_stack_with_no_layer": -0.136}, "r2SCAN": {"vacuum_step_hafnia_less_silica_eV": 0.373, "slab_gap_eV": 3.8, "highest_filled_state_shares": {"O": 0.95, "Si": 0.0, "Hf": 0.04, "La": 0.0, "Ca": 0.0}, "lowest_empty_state_shares": {"O": 0.65, "Si": 0.29, "Hf": 0.0, "La": 0.06, "Ca": 0.0}, "threshold_shift_V": -1.561, "largest_force_left_eV_per_angstrom": 0.082, "dopants": {"Ca": {"effective_coordination_number": 4.83, "oxygen_bond_angstrom": 2.317, "share_of_its_oxygens_on_Si": 0.55, "share_of_its_oxygens_on_Hf": 0.64}, "La": {"effective_coordination_number": 3.5, "oxygen_bond_angstrom": 2.306, "share_of_its_oxygens_on_Si": 0.71, "share_of_its_oxygens_on_Hf": 0.43}}, "Si_O_Si_bridges": 40, "oxygens_on_one_Si": 16, "O_O_bonds": 0}, "structure_from_the_learned_potentials": {"cell_angstrom": [10.5, 10.5, 28.0], "elements": "O O O O O O Si O O O O O Si Si O O Si O O Si O O Si Si O O O Si O Si Si O O O O O Si O O O Si O O Si Si Si O Si Si Si Si Si O O Si Si O O O O O Si O O Si O O O O O O O Hf O Hf Hf O Hf Hf Hf O Hf O O O O O O O Hf Hf O Hf Hf O O O O Hf O O O Hf O O O O Hf O O O O O Hf O O O Hf Hf Hf O Hf O O O Hf Hf O O O O O O O O O O Hf Hf O O O Hf O La O O O O Ca La O Ca", "tags": "110111010000111101000011111101010110011010100010111110011111100110000001211121212222122121212111212211212112111221112111122221221122122221211122111111111", "positions_angstrom": [[8.579, 4.635, 10.979], [6.886, 9.68, 16.873], [5.738, 10.232, 6.354], [8.805, 9.513, 18.662], [4.055, 9.08, 13.011], [4.54, 2.022, 10.223], [6.43, 6.566, 7.583], [8.062, 7.375, 10.684], [1.25, 0.537, 7.467], [0.655, 1.933, 5.347], [3.642, 8.702, 6.792], [6.142, 5.999, 9.104], [7.364, 6.7, 14.514], [4.842, 6.361, 10.023], [10.045, 1.284, 9.138], [6.294, 10.373, 12.248], [0.728, 7.141, 7.984], [2.141, 1.626, 9.616], [9.621, 7.134, 5.437], [8.644, 1.46, 8.322], [10.139, 5.967, 7.741], [3.02, 0.403, 5.674], [7.104, 9.781, 15.224], [2.972, 2.369, 13.169], [10.226, 10.326, 13.832], [4.343, 4.85, 10.335], [10.272, 9.125, 11.166], [0.486, 9.5, 15.019], [0.461, 9.756, 5.242], [3.967, 3.093, 15.733], [0.999, 1.764, 8.504], [3.794, 4.444, 16.611], [2.16, 6.698, 7.331], [0.894, 7.3, 9.564], [5.369, 2.708, 15.16], [4.944, 6.432, 6.868], [1.363, 0.512, 5.851], [7.82, 2.476, 9.329], [3.791, 3.462, 12.304], [7.773, 0.113, 8.096], [3.578, 0.826, 9.705], [8.379, 9.39, 5.925], [8.611, 5.983, 15.305], [7.14, 9.61, 6.982], [4.124, 10.233, 6.732], [3.674, 7.267, 7.503], [7.027, 4.458, 17.027], [10.28, 2.947, 6.332], [0.603, 7.759, 11.1], [5.044, 10.404, 13.225], [3.608, 8.562, 11.521], [7.896, 3.145, 10.856], [7.729, 6.221, 12.969], [0.056, 8.493, 7.388], [9.87, 8.713, 5.935], [4.773, 3.425, 11.033], [2.737, 3.033, 14.648], [2.142, 7.9, 11.683], [5.927, 6.235, 15.072], [10.378, 6.829, 17.106], [8.709, 2.023, 11.743], [9.252, 5.818, 6.385], [8.962, 2.128, 6.87], [4.783, 7.396, 11.296], [8.626, 6.173, 11.598], [9.746, 4.379, 5.741], [3.961, 7.389, 9.098], [6.796, 8.162, 7.646], [7.65, 5.815, 6.79], [4.055, 0.388, 8.225], [0.745, 3.134, 7.647], [3.576, 9.945, 10.598], [5.255, 6.749, 21.228], [10.229, 9.606, 16.511], [5.279, 0.532, 17.536], [8.668, 5.711, 17.518], [5.254, 2.865, 22.701], [7.033, 8.4, 18.689], [3.504, 4.161, 22.331], [10.144, 1.724, 13.167], [1.755, 2.866, 22.704], [7.006, 9.412, 22.329], [0.005, 0.382, 20.943], [7.004, 2.911, 20.747], [5.539, 10.154, 14.791], [5.257, 8.117, 22.699], [5.254, 0.057, 22.753], [7.54, 8.38, 14.524], [3.503, 2.91, 20.746], [1.812, 0.546, 17.284], [3.505, 9.411, 22.329], [8.765, 7.03, 19.146], [7.002, 4.161, 22.331], [10.484, 3.198, 18.564], [1.887, 1.75, 19.031], [1.686, 4.274, 18.631], [3.505, 0.383, 20.94], [3.797, 7.223, 16.926], [8.753, 6.747, 21.229], [0.008, 8.162, 20.743], [5.362, 9.599, 18.917], [0.038, 1.63, 17.155], [0.005, 9.409, 22.33], [7.034, 1.744, 17.237], [3.506, 5.634, 20.942], [1.014, 7.987, 14.739], [8.712, 4.296, 19.01], [1.754, 6.747, 21.227], [3.968, 1.095, 13.202], [8.779, 1.748, 19.058], [10.03, 4.258, 16.853], [8.755, 8.116, 22.7], [8.754, 0.058, 22.758], [6.955, 3.21, 18.676], [3.533, 1.976, 16.965], [7.051, 7.03, 17.272], [0.006, 2.909, 20.749], [8.807, 0.531, 17.337], [0.069, 8.167, 18.551], [3.379, 3.352, 18.682], [8.086, 0.558, 15.176], [5.256, 1.498, 21.229], [3.506, 8.16, 20.744], [1.754, 5.307, 22.754], [5.254, 5.307, 22.756], [5.316, 5.859, 17.168], [1.755, 1.497, 21.231], [8.756, 2.866, 22.704], [9.723, 3.195, 14.276], [5.186, 4.368, 18.755], [8.751, 5.307, 22.757], [7.003, 5.633, 20.942], [1.81, 7.145, 19.133], [7.008, 8.162, 20.744], [1.754, 8.116, 22.698], [7.007, 0.385, 20.941], [1.756, 0.057, 22.757], [3.491, 8.299, 18.606], [0.004, 4.161, 22.333], [1.509, 2.051, 12.584], [5.22, 7.035, 19.058], [1.844, 10.402, 15.321], [8.757, 1.499, 21.232], [0.002, 5.634, 20.943], [0.362, 5.536, 15.181], [3.644, 9.896, 17.133], [10.247, 6.543, 11.877], [1.608, 9.53, 18.515], [5.202, 1.8, 19.079], [7.545, 3.075, 15.246], [8.11, 9.553, 11.035], [6.361, 3.388, 11.37], [3.306, 8.559, 15.183]]}, "structure_after_r2SCAN": {"cell_angstrom": [10.5, 10.5, 28.0], "elements": "O O O O O O Si O O O O O Si Si O O Si O O Si O O Si Si O O O Si O Si Si O O O O O Si O O O Si O O Si Si Si O Si Si Si Si Si O O Si Si O O O O O Si O O Si O O O O O O O Hf O Hf Hf O Hf Hf Hf O Hf O O O O O O O Hf Hf O Hf Hf O O O O Hf O O O Hf O O O O Hf O O O O O Hf O O O Hf Hf Hf O Hf O O O Hf Hf O O O O O O O O O O Hf Hf O O O Hf O La O O O O Ca La O Ca", "tags": "110111010000111101000011111101010110011010100010111110011111100110000001211121212222122121212111212211212112111221112111122221221122122221211122111111111", "positions_angstrom": [[8.7, 4.617, 10.946], [7.516, 9.961, 16.652], [5.738, 10.232, 6.354], [9.324, 9.791, 18.669], [4.265, 9.149, 12.988], [4.576, 2.071, 10.182], [6.43, 6.566, 7.583], [8.233, 7.325, 10.621], [1.25, 0.537, 7.467], [0.655, 1.933, 5.347], [3.642, 8.702, 6.792], [6.142, 5.999, 9.104], [7.8, 6.868, 14.468], [4.858, 6.378, 10.031], [10.05, 1.246, 9.115], [6.405, 10.438, 12.035], [0.728, 7.141, 7.984], [2.152, 1.64, 9.603], [9.621, 7.134, 5.437], [8.644, 1.46, 8.322], [10.139, 5.967, 7.741], [3.02, 0.403, 5.674], [7.568, 9.988, 14.986], [3.112, 2.371, 13.255], [10.697, 10.276, 13.842], [4.373, 4.876, 10.368], [10.398, 9.141, 11.162], [0.961, 9.559, 15.05], [0.461, 9.756, 5.242], [4.434, 3.264, 15.668], [0.999, 1.764, 8.504], [4.374, 4.627, 16.534], [2.16, 6.698, 7.331], [0.963, 7.324, 9.545], [5.779, 2.824, 15.006], [4.944, 6.432, 6.868], [1.363, 0.512, 5.851], [7.857, 2.476, 9.336], [3.852, 3.462, 12.304], [7.773, 0.113, 8.096], [3.606, 0.868, 9.705], [8.379, 9.39, 5.925], [9.097, 6.224, 15.238], [7.14, 9.61, 6.982], [4.124, 10.233, 6.732], [3.674, 7.267, 7.503], [7.573, 4.678, 16.982], [10.28, 2.947, 6.332], [0.733, 7.782, 11.092], [5.274, 10.479, 13.143], [3.722, 8.628, 11.536], [7.982, 3.138, 10.875], [7.988, 6.22, 12.962], [0.056, 8.493, 7.388], [9.87, 8.713, 5.935], [4.837, 3.444, 11.041], [3.089, 3.121, 14.725], [2.27, 7.934, 11.668], [6.383, 6.429, 15.088], [10.949, 7.0, 17.08], [8.813, 2.042, 11.756], [9.252, 5.818, 6.385], [8.962, 2.128, 6.87], [4.875, 7.448, 11.265], [8.813, 6.151, 11.558], [9.746, 4.379, 5.741], [3.961, 7.389, 9.098], [6.796, 8.162, 7.646], [7.65, 5.815, 6.79], [4.055, 0.388, 8.225], [0.745, 3.134, 7.647], [3.64, 9.999, 10.606], [5.842, 7.024, 21.176], [10.6, 9.671, 16.474], [5.882, 0.776, 17.442], [9.231, 5.942, 17.457], [5.841, 3.14, 22.65], [7.608, 8.63, 18.636], [4.091, 4.436, 22.28], [10.179, 1.663, 13.284], [2.342, 3.141, 22.652], [7.593, 9.688, 22.277], [0.592, 0.658, 20.891], [7.591, 3.187, 20.695], [5.94, 10.223, 14.642], [5.844, 8.393, 22.648], [5.841, 0.333, 22.702], [7.962, 8.54, 14.327], [4.09, 3.186, 20.695], [2.438, 0.804, 17.254], [4.092, 9.687, 22.277], [9.336, 7.279, 19.079], [7.589, 4.437, 22.28], [11.065, 3.425, 18.5], [2.471, 1.999, 18.996], [2.264, 4.504, 18.572], [4.092, 0.659, 20.888], [4.319, 7.409, 16.939], [9.34, 7.023, 21.178], [0.595, 8.437, 20.691], [6.018, 9.882, 18.816], [0.619, 1.782, 17.116], [0.592, 9.684, 22.279], [7.65, 1.971, 17.108], [4.093, 5.909, 20.891], [1.558, 8.061, 14.775], [9.292, 4.538, 18.95], [2.341, 7.023, 21.175], [4.182, 1.147, 13.239], [9.343, 1.994, 18.992], [10.586, 4.451, 16.785], [9.342, 8.392, 22.649], [9.341, 0.334, 22.707], [7.547, 3.431, 18.612], [4.118, 2.18, 16.948], [7.601, 7.256, 17.221], [0.592, 3.184, 20.698], [9.37, 0.738, 17.326], [0.622, 8.387, 18.482], [3.963, 3.595, 18.642], [8.454, 0.795, 14.634], [5.843, 1.774, 21.177], [4.093, 8.436, 20.693], [2.341, 5.582, 22.703], [5.841, 5.583, 22.704], [5.864, 6.084, 17.164], [2.341, 1.773, 21.179], [9.343, 3.142, 22.652], [9.982, 3.259, 14.257], [5.761, 4.62, 18.73], [9.338, 5.583, 22.706], [7.59, 5.909, 20.89], [2.379, 7.409, 19.078], [7.595, 8.438, 20.692], [2.341, 8.391, 22.646], [7.594, 0.661, 20.89], [2.342, 0.332, 22.705], [4.042, 8.542, 18.572], [0.59, 4.437, 22.282], [1.628, 2.029, 12.79], [5.799, 7.309, 19.02], [2.296, 10.479, 15.385], [9.344, 1.774, 21.181], [0.589, 5.909, 20.892], [0.869, 5.706, 15.079], [4.238, 10.116, 17.104], [10.428, 6.532, 11.844], [2.148, 9.771, 18.425], [5.816, 2.049, 18.996], [7.897, 3.378, 15.134], [8.234, 9.528, 10.94], [6.433, 3.414, 11.349], [3.812, 8.712, 15.225]]}, "run_times": ["melt and quench of 2 cells with the learned potential PET-MAD, 64 runs (153 atoms): 2,078 to 5,791 s each on 4 vCPUs (AMD EPYC, Intel Xeon).", "r²SCAN relaxation, 127 runs (153 atoms): 92 to 796 s each on 16 vCPUs (AMD EPYC, Intel Xeon).", "HSE06 single point, 4 runs (153 atoms): 467 to 1,190 s each on 16 vCPUs (AMD EPYC, Intel Xeon)."]}